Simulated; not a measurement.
{"formula": "Fe6AlSi", "space_group": "P4/mmm", "property": "optical response and colour of a metal", "method": {"name": "r²SCAN", "program": "dft", "known_error": "In our tests on 21 metals, its reflectance near 633 nm missed the measured one by 4 percentage points in the median, but by 19 to 28 in copper, TiN and AuAl₂, and in an earlier test by 38 in VN."}, "notes": ["The spectrum is that of independent particles, without local fields or spin–orbit coupling. The free electrons' damping isn't calculated, but taken as 0.1 eV. The transitions between bands are smeared by 0.1 eV, and their lifetimes, which would smooth peaks and dips, are left out.", "A reflectance is a flat surface's at normal incidence, and the colour is that of its mirror reflection in daylight. They and ε are means over polarisations. The film is free-standing and has that mean ε, and the sunlight is AM1.5G. The sphere is far smaller than the wavelength, and a value for a range is a mean over photon energy.", "These are the figures of the magnetic order that is given, and can change much with that order. The plasma energy and colour can be far off if the moments are false.", "The lowest plasmon is taken as the first energy at which ε₁ rises through zero with an ε₂ under 2, or under 5 if that zero is sharp. The strongest peak of energy loss can lie far higher. Over 8 eV ε₁ often grazes zero, so the plasmon can be many eV wide, and another zero could have counted. Its energy hasn't been tested against measurement.", "The remaining notes are on the crystal's structure and ground state.", "r²SCAN puts the magnetic metals Cr, Fe and Co too low in energy beside many of their compounds, so one that has been made can seem unstable, most of all where that element is among its competing phases.", "r²SCAN can give a metal moments that are too large, or that the real one lacks, and can choose the wrong order."], "caution": "The crystal's structure or ground state is in some doubt; see the notes after the results.", "structure": {"cell": {"a": 4.186, "c": 5.356}, "sites": [["Fe", "1a", 0, 0, 0], ["Fe", "1d", 0.5, 0.5, 0.5], ["Fe", "4i", 0, 0.5, 0.2398], ["Al", "1b", 0, 0, 0.5], ["Si", "1c", 0.5, 0.5, 0]], "relaxed_in": "r²SCAN", "starting_structure": "a calculated one from the Open Quantum Materials Database"}, "values": {"unscreened_plasma_energy_of_free_electrons_eV": 5.72, "least_unscreened_plasma_energy_over_polarisations_eV": 5.35, "polarisation_of_plasmon_and_onset": "none, as they are those of the mean ε", "lowest_plasmon_eV": 18.76, "interband_onset_eV": null, "reflectance_percent": {"450 nm": 52, "550 nm": 51, "633 nm": 52, "650 nm": 51}, "permittivity_at_633_nm": {"ε1": 0.61, "ε2": 18}, "interband_ε2": {"0.5 eV": 44, "0.75 eV": 30, "1 eV": 22, "1.25 eV": 21, "1.5 eV": 19, "2 eV": 18, "3 eV": 14, "5 eV": 6.4}, "colour_CIELAB": {"L*": 77, "a*": 1, "b*": 0, "C*": 1}, "sunlight_absorbed_by_an_opaque_piece_percent": 40, "daylight_through_a_10_nm_film_percent": 25, "width_of_hyperbolic_range_eV": 0.0, "absorption_of_a_small_sphere_in_water_um2_per_um3": {"400 to 700 nm": 16, "700 to 1350 nm": 6.6}, "mean_interband_ε2_from_800_to_2500_nm": 25}, "ground_state": {"method": "r²SCAN", "program": "dft", "energy_above_hull_meV_per_atom": 22, "magnetic_order": "ferromagnetic"}, "notes_on_the_results": {"notes": ["The DFT code found the electrons' ground state again for the spectrum, with its own PAW datasets, at the structure that an earlier build had relaxed. The spectrum's ε₁ includes, at each photon energy, the part from the empty bands above those that are summed, and from the atoms' cores where their datasets allow that.", "The free electrons' plasma energy is 5.72 eV (5.9 across c and 5.4 along c). The mean ε₁ first rises through zero at 1.85 eV, but with an ε₂ of 17 that is too damped to count as a plasmon. The lowest zero that is sharp, or has little loss, is the plasmon at 18.76 eV.", "The mean ε₂ of the transitions between bands is already over 1 at 0.3 eV, the lowest energy that is looked at, so no onset is given. A clear window, in which it stays under 1 just above the plasmon, is looked for only where the plasmon lies under 5 eV.", "At 633 nm, by axis, ε is −1.5 + 19i across c and 4.9 + 17i along c. Depending on the polarisation, it reflects 55% across c and 47% along c, a contrast of 8 points.", "The absorption of a small sphere of it in water has no strong, clear peak between 0.5 and 5 eV, but rises to 67 μm² per μm³ by 5 eV. The sphere's plasmon needs ε₁ near −3.5 and a small ε₂.", "From 1.72 eV to 2.57 eV, ε₁ is negative for one polarisation and positive for another, and that is the widest of several such stretches. But to count as hyperbolic it has to be larger in size than ε₂ in both, and no such range is 0.05 eV wide. Within that stretch it comes nearest at 1.78 eV, where ε is −3.1 + 19i across c and 2.2 + 13i along c.", "The remaining notes are on the crystal's structure and ground state.", "Another structure of this formula, one built by analogy with a form of Ni₆AlSi, in space group P4/mmm too but with its atoms arranged differently, lies 13 meV per atom below the crystal."]}, "run_times": {"this_property": ["r²SCAN single point with independent-particle optics (8 atoms, 972 k-points, 61 empty bands, k·p interpolation between 486 of the k-points, spin-polarised): 67 s on 16 vCPUs (Intel Xeon)."]}}